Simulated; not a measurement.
{"subject": "Diffusion of one W adatom on Rh(100)", "series": ["Adatoms on Rh(100), in which the adatom changes", "W adatoms on metals' fcc (100) faces, in which the substrate's metal changes"], "substrate": "The cell has Rh₈₀ and one adatom, in 10.71 × 10.71 Å at 90°, and is 23.1 Å high. It was cut from the fcc crystal (a = 3.788 Å in r²SCAN+rVV10), with close-packed rows along x, and its lowest 32 atoms are held. The clean slab was relaxed in each semilocal method, also from one random shake, which found nothing lower by over 0.02 eV. No other reconstruction was tried, whatever the real face does.", "method": {"r²SCAN+rVV10": "Plane-wave PAW in the DFT code, with a cutoff of 450 eV (the middle of a smooth one), 3 × 3 k-points centred on Γ, Gaussian smearing of 0.15 eV extrapolated to zero, and a dipole correction. Sites and saddles were run without spin, unless a test of each found a lower magnetic state. Each site and saddle is converged to 0.03 eV/Å on DFT's own forces, and each saddle's DFT curvature along its path is negative or nearly zero, unless a doubt says otherwise. Forces had an SCF tolerance of 1e-6 eV an atom, which is looser than the default. Each energy had the default, and the program's search for lower electronic states.", "PBEsol": "Converged in the same way at its own lattice constant (-0.2%), with a cutoff of 420 eV. Its points began at r²SCAN+rVV10's, and it had no search of its own for other sites or paths.", "RPBE": "Converged in the same way at its own lattice constant (+1.7%), with a cutoff of 420 eV. Its points began at r²SCAN+rVV10's, and it had no search of its own for other sites or paths.", "search": "The learned potential PET-MAD-S v1.6.0, corrected to this case's 18 r²SCAN+rVV10 points, proposed the structures. From 5 unlike places it found 1 site and traced 1 path between sites, and 2 exchanges with one surface atom, of which DFT followed the lowest if it came within about 0.6 eV of the hops. Every energy here is DFT's, but which sites a saddle joins, and the stability of each point in other directions, rest on that corrected potential.", "left_out": "The energies have no zero-point or thermal part, and no spin–orbit coupling. The cell is neutral, and the surface has no defects but those named."}, "known_errors": ["Against 87 measured barriers on flat faces, mostly of metals, r²SCAN+rVV10's median error is 26% (0.08 eV), more often too high than too low, which misses our mark of 20%. Between cases that share an adatom or a substrate and differ by over 0.1 eV, it has the right order in 169 of 186 pairs, with a mean error of 47% of the mean difference. The measurements have errors too, and those of different laboratories sometimes differ severalfold. On the 67 that all three have, the median errors are 25% in r²SCAN+rVV10, 26% in PBEsol and 19% in RPBE.", "Against 26 measured adsorption energies of metal atoms, nearly all on metals, r²SCAN+rVV10's median error is 26% (0.53 eV; always guessing the measured median gives 15%), and it binds too strongly in 21. That misses our mark of 10%.", "A harder search from other starts, begun on another potential, was made for 24 random cases of this sort. It changed none of 31 barriers by over 0.03 eV, and 2 more had a value in only one of the searches. Rearranged structures are only met by chance, and it met one over 0.1 eV below the usual search's lowest in 1 of those cases. In one its lowest site was 1.6 eV (20%) higher.", "In 15 random cases on flat metals, two more layers with a finer k-mesh and more vacuum changed barriers by a mean of 0.01 eV (2% of their mean size) and at most 0.03 eV, and adsorption energies by a mean of 0.04 eV (1% or less of their mean size) and at most 0.14 eV. In 1 case the larger cell gave no barrier. In one more the two cells' lowest sites were unlike structures, 2.8 eV apart.", "In 11 random cases on flat metals, a wider cell changed barriers by a mean of 0.01 eV (3% of their mean size) and at most 0.07 eV, and adsorption energies by a mean of 0.04 eV (1% of their mean size) and at most 0.11 eV. In one more the two cells' lowest sites were unlike structures, 1.1 eV apart."], "meanings": "An adsorption energy is from the clean slab and the free atom, and is negative where the atom binds. A barrier for hopping is the highest saddle on the lowest route that was found from the adatom's lowest site to a copy of it, less that site's energy. A structure counts as rearranged, and not as a site, if an atom of the slab has left its place, or if the adatom lies over 2 Å below where it would touch the slab from above (by covalent radii). In an exchange the adatom takes a surface atom's place, and that atom becomes the adatom. Its barrier also counts from the lowest site.", "doubts": ["Some of these results are doubtful; see the notes after them."], "energies_eV": {"barrier for hopping, in the easiest direction": {"r²SCAN+rVV10": 1.645, "PBEsol": 1.611, "RPBE": 1.525}, "barrier for exchange with a surface atom": {"r²SCAN+rVV10": 0.762, "PBEsol": 0.885, "RPBE": 0.659}, "adsorption energy": {"r²SCAN+rVV10": -7.375, "PBEsol": -8.163, "RPBE": -6.733}, "energy after an exchange, from the adatom's lowest site": {"r²SCAN+rVV10": -0.966}, "adsorption energy in the rearranged structure": {"r²SCAN+rVV10": -7.788}}, "agreement_between_methods": ["The barrier for hopping spans 0.120 eV among these 3 methods, or 8% of their mean size.", "The adsorption energy spans 1.430 eV among these 3 methods, or 19% of their mean size.", "Of the easiest hop and exchange, exchange is lower in r²SCAN+rVV10, PBEsol and RPBE.", "They agree on the sign of each energy that more than one of them gives."], "rates_per_second": {"about": "At 25, 100, 250 and 400 °C, for crossing one copy of that saddle from the site that its barrier counts from, by transition-state theory with no tunnelling or recrossing. Every method takes r²SCAN+rVV10's prefactors, which treat the adatom alone, on a held slab, as a quantum harmonic oscillator. The prefactors haven't been checked against measurements, and an error of 0.1 eV in a barrier changes a rate 49-fold at 25 °C and 5.6-fold at 400 °C.", "hopping, in the easiest direction": {"prefactor": "2.2e12, 2.3e12, 2.3e12, 2.3e12 (from vibrations of 3.5, 3.5 and 5.0 THz at the site, and 4.5 and 5.8 THz across the saddle)", "r²SCAN+rVV10": "3.5e-16, 1.4e-10, 3.2e-4, 1.1e0", "PBEsol": "1.3e-15, 3.9e-10, 6.8e-4, 2.0e0", "RPBE": "3.7e-14, 5.7e-9, 4.6e-3, 8.6e0", "fastest_over_slowest": "1.1e2, 42, 14, 7.9"}, "exchange with a surface atom": {"prefactor": "2.2e12, 2.3e12, 2.3e12, 2.3e12 (assumed to be that for hopping in the easiest direction, so these rates may be tenfold off or more)", "r²SCAN+rVV10": "3.0e-1, 1.2e2, 1.0e5, 4.5e6", "PBEsol": "2.5e-3, 2.5e0, 6.7e3, 5.3e5", "RPBE": "1.6e1, 2.8e3, 1.0e6, 2.6e7", "fastest_over_slowest": "6.6e3, 1.1e3, 1.5e2, 49"}}, "routes_in_r²SCAN+rVV10": {"barrier for hopping, in the easiest direction": "Routes of this height span the whole plane. On the corrected potential one of them has 1 move, of 2.7 Å, and advances by (0.0, 2.7) Å.", "barrier for exchange with a surface atom": "On the corrected potential the Rh atom that is pushed out ends 3.5 Å from where the adatom was."}, "sites_and_saddles_in_r²SCAN+rVV10": {"lowest site": {"place": "a fourfold hollow", "nearest_neighbours_A": "4 Rh at 2.37", "height_over_the_clean_slab's_outermost_atom_A": 1.48, "most_displaced_atom_of_the_slab": "Rh, by 0.15 Å", "adatom's_Bader_charge_e": 0.82, "adatom's_Hirshfeld_moment_muB": 0.0, "change_in_the_work_function_eV": -0.57, "atoms_around_the_adatom_A": "W 0.00 0.00 0.00; Rh 1.38 -1.38 -1.34; Rh -1.38 1.38 -1.34; Rh 1.38 1.38 -1.34; Rh -1.38 -1.38 -1.34; Rh 0.00 0.00 -3.28"}, "saddle of the hop": {"energy_over_the_lowest_site_eV": 1.645, "place": "a bridge", "nearest_neighbours_A": "2 Rh at 2.19", "height_over_the_clean_slab's_outermost_atom_A": 1.65, "most_displaced_atom_of_the_slab": "Rh, by 0.16 Å", "adatom's_Bader_charge_e": 0.67, "adatom's_Hirshfeld_moment_muB": 0.0, "change_in_the_work_function_eV": -0.57, "adatom's_rough_share_of_the_motion_along_the_path": 0.93, "atoms_around_the_adatom_A": "W 0.00 0.00 0.00; Rh -1.50 0.00 -1.60; Rh 1.50 0.00 -1.60; Rh -1.34 -2.67 -1.61; Rh -1.34 2.67 -1.61; Rh 1.34 -2.67 -1.61; Rh 1.34 2.67 -1.61; Rh 0.00 -1.35 -3.45; Rh 0.00 1.35 -3.45"}, "saddle of the exchange": {"energy_over_the_lowest_site_eV": 0.762, "nearest_neighbours_A": "1 Rh at 2.30, 2 Rh at 2.31, 1 Rh at 2.43, 1 Rh at 2.50", "height_over_the_clean_slab's_outermost_atom_A": 0.68, "most_displaced_atom_of_the_slab": "Rh, by 1.09 Å, with its neighbours 1 W at 2.30, 2 Rh at 2.45 Å", "adatom's_Bader_charge_e": 0.91, "adatom's_Hirshfeld_moment_muB": 0.0, "change_in_the_work_function_eV": -0.03, "adatom's_rough_share_of_the_motion_along_the_path": 0.41, "atoms_around_the_adatom_A": "W 0.00 0.00 0.00; Rh -1.62 -1.62 0.06; Rh -1.31 1.85 -0.46; Rh 1.85 -1.31 -0.47; Rh 1.67 1.67 -0.57; Rh 0.25 0.25 -2.48; Rh -2.39 0.29 -2.43; Rh 0.29 -2.39 -2.43; Rh 0.27 2.94 -2.48; Rh 2.94 0.27 -2.48; Rh -3.88 -1.02 -0.68; Rh -1.02 -3.88 -0.68; Rh -2.38 -2.38 -2.44"}, "end of the exchange": {"energy_over_the_lowest_site_eV": -0.966, "nearest_neighbours_A": "1 Rh at 2.35, 2 Rh at 2.59, 1 Rh at 2.60, 2 Rh at 2.63, 1 Rh at 2.66, 2 Rh at 2.73", "height_over_the_clean_slab's_outermost_atom_A": 0.03, "most_displaced_atom_of_the_slab": "Rh, by 2.36 Å, with its neighbours 1 W at 2.35, 2 Rh at 2.58 Å", "place": "in the place of the atom that it pushed out", "adatom's_Bader_charge_e": 1.14, "adatom's_Hirshfeld_moment_muB": 0.0, "change_in_the_work_function_eV": -0.33, "atoms_around_the_adatom_A": "W 0.00 0.00 0.00; Rh -1.16 -1.16 1.68; Rh 0.00 2.59 0.00; Rh 2.59 0.00 0.00; Rh -1.32 -1.32 -1.81; Rh -1.33 1.33 -1.84; Rh 1.33 -1.33 -1.84; Rh 1.34 1.34 -1.87; Rh -2.73 0.01 -0.01; Rh 0.01 -2.73 -0.01; Rh -0.01 -0.01 -3.76; Rh -2.67 -2.67 0.01; Rh 2.67 2.67 -0.04; Rh -2.70 2.67 -0.03; Rh 2.67 -2.70 -0.03"}, "rearranged structure": {"energy_over_the_lowest_site_eV": -0.413, "nearest_neighbours_A": "1 Rh at 2.54, 2 Rh at 2.57, 2 Rh at 2.58, 1 Rh at 2.60, 2 Rh at 2.63", "height_over_the_clean_slab's_outermost_atom_A": -0.05, "most_displaced_atom_of_the_slab": "Rh, by 2.55 Å, with its neighbours 1 Rh at 2.53, 1 W at 2.54, 1 Rh at 2.63, 1 Rh at 2.65, 1 Rh at 2.67, 1 Rh at 2.72, 1 Rh at 2.75, 1 Rh at 2.76, 1 Rh at 2.82 Å", "adatom's_Bader_charge_e": 1.01, "adatom's_Hirshfeld_moment_muB": -0.04, "cell's_moment_muB": 1.85, "change_in_the_work_function_eV": -0.3, "atoms_around_the_adatom_A": "W 0.00 0.00 0.00; Rh 2.54 0.01 0.16; Rh 1.32 1.32 -1.76; Rh 1.31 -1.34 -1.77; Rh -1.34 1.32 -1.76; Rh -1.34 -1.34 -1.75; Rh -0.01 2.60 0.09; Rh -0.01 -2.63 0.08; Rh -2.63 -0.01 0.08; Rh -0.01 -0.01 -3.69; Rh 2.66 2.68 0.05; Rh 2.66 -2.71 0.11; Rh -2.69 2.68 0.05; Rh -2.69 -2.70 0.05"}}, "clean_surface": {"work_function_eV": {"r²SCAN+rVV10": 5.21, "PBEsol": 5.24, "RPBE": 4.9}, "top_layer's_d_band_centre_from_the_Fermi_level_eV": {"r²SCAN+rVV10": {"Rh": -1.83}}}, "free_atom": {"moment_muB": {"r²SCAN+rVV10": 6.0, "PBEsol": 6.0, "RPBE": 6.0}, "note": "Each is that method's lowest state, while the real atom has 4 unpaired electrons (by ASE's table)."}, "notes_on_the_results": {"doubts": ["The search met a structure in which the atom has gone beneath the surface, or displaced or reacted with its atoms, and which is 0.41 eV lower in r²SCAN+rVV10. So any barriers are those of a metastable adatom, and the barrier to that structure, which wasn't calculated, may be lower.", "For the lowest site, saddle of the hop, saddle of the exchange, end of the exchange and clean slab, the program warned in r²SCAN+rVV10 that it couldn't rule out a lower magnetic state.", "For the rearranged structure, the program warned in r²SCAN+rVV10 that it couldn't confirm the electronic state as the lowest."]}, "run_times": ["r²SCAN+rVV10 relaxation of a bulk metal in the DFT code (1 atoms): 9 s on 8 vCPUs (AMD EPYC).", "r²SCAN+rVV10 relaxation of a clean slab (80 atoms): 1,579 s on 16 vCPUs (AMD EPYC).", "search for sites and paths on the learned potential PET-MAD-S v1.6.0 (81 atoms): 276 s on 8 vCPUs (AMD EPYC).", "r²SCAN+rVV10 single points that steer the search in the DFT code, 3 runs (81 atoms): 418 to 668 s each on 16 vCPUs (AMD EPYC, AMD EPYC 9755, Intel Xeon).", "search for sites and paths on the learned potential PET-MAD-S v1.6.0, corrected to the DFT points so far, 2 runs (81 atoms): 259 to 285 s each on 8 vCPUs (AMD EPYC).", "r²SCAN+rVV10 points that settle a minimum, and its search for lower states, in the DFT code, 3 runs (81 atoms): 3,226 to 9,492 s each on 16 vCPUs (AMD EPYC 9755, Intel Xeon).", "r²SCAN+rVV10 points that settle a saddle, and its search for lower states, in the DFT code, 2 runs (81 atoms): 4,715 to 7,790 s each on 16 vCPUs (AMD EPYC, Intel Xeon).", "r²SCAN+rVV10 single point of a clean slab, with the search for lower states, in the DFT code (80 atoms): 1,683 s on 16 vCPUs (AMD EPYC).", "r²SCAN+rVV10 states of a free atom in the DFT code (1 atoms): 31 s on 8 vCPUs (AMD EPYC).", "r²SCAN+rVV10 single points for the adatom's vibrations in the DFT code, 2 runs (81 atoms): 407 to 589 s each on 16 vCPUs (AMD EPYC, Intel Xeon).", "PBEsol relaxation of a bulk metal in the DFT code (1 atoms): 8 s on 8 vCPUs (AMD EPYC).", "PBEsol relaxation of a clean slab, 2 runs (80 atoms): 23 to 301 s each on 16 vCPUs (AMD EPYC).", "PBEsol single point of a clean slab, with the search for lower states, in the DFT code (80 atoms): 259 s on 16 vCPUs (AMD EPYC).", "PBEsol states of a free atom in the DFT code (1 atoms): 13 s on 8 vCPUs (AMD EPYC).", "PBEsol points that settle a minimum, and its search for lower states, in the DFT code (81 atoms): 599 s on 16 vCPUs (Intel Xeon 6975P-C).", "PBEsol points that settle a saddle, and its search for lower states, in the DFT code, 2 runs (81 atoms): 589 to 1,045 s each on 16 vCPUs (Intel Xeon, Intel Xeon 6975P-C).", "RPBE relaxation of a bulk metal in the DFT code (1 atoms): 8 s on 8 vCPUs (AMD EPYC).", "RPBE relaxation of a clean slab, 2 runs (80 atoms): 21 to 274 s each on 16 vCPUs (AMD EPYC).", "RPBE single point of a clean slab, with the search for lower states, in the DFT code (80 atoms): 300 s on 16 vCPUs (AMD EPYC).", "RPBE states of a free atom in the DFT code (1 atoms): 13 s on 8 vCPUs (AMD EPYC).", "RPBE points that settle a minimum, and its search for lower states, in the DFT code (81 atoms): 1,984 s on 16 vCPUs (Intel Xeon).", "RPBE points that settle a saddle, and its search for lower states, in the DFT code, 2 runs (81 atoms): 446 to 853 s each on 16 vCPUs (AMD EPYC)."]}